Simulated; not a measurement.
{"formula": "BiSiTe3", "space_group": "R-3", "property": "Bader charges", "method": {"name": "r²SCAN+rVV10, with Bader's analysis of the density", "program": "our DFT code", "known_error": "In our tests on over 100 crystals, our DFT code's and VASP's mean charges of an element differed by 0.01 e in the median, and by about 0.3 e at most, in perchlorates, where our DFT code's match a calculation with all the electrons."}, "notes": ["A Bader charge is not an oxidation state: in a salt it's usually smaller, and in an alloy it also counts how the atoms share the space.", "Our own script averages the atoms' charges, and gives any maximum of the density on a bond between two like atoms of a non-metal or metalloid to those atoms.", "The values leave out spin–orbit coupling.", "The remaining notes are on the crystal's structure and ground state.", "The ground state's two gaps alone don't show whether spin–orbit coupling has inverted the bands.", "Without spin–orbit coupling, the gap in r²SCAN+rVV10 of a compound of Pb, Bi or Po can be far wider than the real one, as it is in PbTe and Bi₂Te₃.", "With spin–orbit coupling a gap in r²SCAN+rVV10 is usually too narrow, unless the bands are inverted, so it needn't be nearer the real one than the gap without."], "structure": {"cell": {"a": 7.302, "c": 21.84}, "sites": [["Bi", "6c", 0, 0, 0.1671], ["Si", "6c", 0, 0, 0.4471], ["Te", "18f", 0.002, 0.3272, 0.591]], "relaxed_in": "r²SCAN+rVV10", "starting_structure": "a calculated one from the Open Quantum Materials Database"}, "values": {"mean_charges_e": {"Bi": 0.8, "Si": 0.71, "Te": -0.5}, "mean_basin_volumes_Å3": {"Bi": 27.1, "Si": 16.4, "Te": 41.5}}, "ground_state": {"method": "r²SCAN+rVV10", "program": "our DFT code", "energy_above_hull_meV_per_atom": 0, "magnetic_order": "none"}, "run_times": {"this_property": ["Our DFT code, r²SCAN+rVV10 single point with Bader charges (10 atoms, 5×5×5 k-mesh): 26 s on 4 vCPUs (AMD EPYC)."]}}